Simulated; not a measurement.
{"formula": "BaMgBe2Cl8", "space_group": "R-3", "property": "spin–orbit splittings at the band edges", "method": {"name": "r²SCAN with spin–orbit coupling", "program": "dft", "known_error": "In our tests on 11 semiconductors with no atom heavier than tellurium, r²SCAN's split-off energies were typically 5% under the measured ones (in Carrier and Wei, arXiv:cond-mat/0403409), while its gaps are usually too narrow, and its spin splittings have had only one test against measurement (Sakano et al., arXiv:1205.3005)."}, "notes": ["The bands, and so the gap, were made self-consistent with spin–orbit coupling, with no atom moved.", "The crystal has an inversion, which with time reversal keeps every level twofold, so no band's spins are split.", "Coordinates of k are in the reciprocal axes of the conventional cell.", "The remaining notes are on the crystal's structure and ground state.", "The gap of a halide in r²SCAN is typically 25 to 35% too narrow, by our tests."], "caution": "Some of these results are doubtful; see the notes after them.", "structure": {"cell": {"a": 5.972, "c": 25.728}, "sites": [["Ba", "3a", 0, 0, 0], ["Mg", "3b", 0, 0, 0.5], ["Be", "6c", 0, 0, 0.2472], ["Cl", "6c", 0, 0, 0.3257], ["Cl", "18f", 0.003, 0.3264, 0.7753]], "relaxed_in": "r²SCAN", "starting_structure": "a calculated one from the Alexandria database"}, "values": {"r²SCAN_gap_without_the_coupling_eV": 5.79, "r²SCAN_gap_with_the_coupling_eV": 5.76, "valence_top_at": "Γ", "conduction_bottom_at": "zone-boundary point k = (0, 0.5, 1)", "valence_spin_splitting_meV": 0, "valence_spin_splitting_coefficient_α_eV_Å": 0, "conduction_spin_splitting_meV": 0, "conduction_spin_splitting_coefficient_α_eV_Å": 0}, "ground_state": {"method": "r²SCAN", "program": "dft", "energy_above_hull_meV_per_atom": 27, "magnetic_order": "none"}, "notes_on_the_results": {"notes": ["Without the coupling, the valence edge at Γ has three levels within 31 meV. With it, the second pair of levels there lies 22 meV lower than the first, and the third 117 meV lower. The closest fit to one threefold level has a split-off energy of 103 meV. That doesn't count as a value, since without the coupling another level lies only 174 meV beyond them, and may be among those pairs.", "Without the coupling, the conduction edge isn't a threefold level that lies clear of the other bands, so it gets no split-off energy."]}, "run_times": {"this_property": ["r²SCAN+SOC single point with band energies (12 atoms, 32 k-points, with a search for the band edges over many further k-points): 9 s on 16 vCPUs (Intel Xeon)."]}}